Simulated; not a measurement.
{"material": "amorphous Ba₃₉Al₃₃Si₁₈B₁₀ oxynitride with 34% N", "nominal_atomic_percent": {"Al": 15.05, "B": 4.56, "Ba": 17.79, "N": 18.49, "O": 35.89, "Si": 8.21}, "how_its_cells_were_made": "The learned potential PET-MAD-S 1.6 cooled 6 melts of about 101 atoms (starting temperature 3900 to 4500 K) at 110 to 120 K/ps, with its pressure corrected to DFT's, to 45% of their starting temperature, and then to 300 K in a few ps. VASP, in r²SCAN+rVV10 without spin, then relaxed each glass's atoms and volume at 0 K. Springs kept the hot anions from pairing. So fast a quench leaves more disorder than a real glass has, and the composition may really crystallise or unmix.", "caution": "Some of these results are doubtful; see the notes after them.", "cell": "Number 4 of 6. One cell's values scatter about the glass's.", "atoms_in_the_cell": {"Al": 15, "B": 4, "Ba": 18, "N": 19, "O": 36, "Si": 9}, "structure": {"method": "A learned potential's quench, last relaxed in r²SCAN+rVV10 by our DFT code.", "cubic_cell_side_angstrom": 11.658, "positions_angstrom": {"Al": [[9.26, 5.86, 1.83], [1.95, 8.09, 6.99], [0.41, 6.02, 1.57], [5.7, 0.26, 9.54], [2.77, 10.77, 5.11], [8.01, 8.64, 8.7], [0.02, 2.8, 1.58], [6.42, 1.67, 0.06], [0.78, 1.3, 3.4], [4.19, 0.22, 0.24], [9.0, 9.13, 6.0], [4.31, 5.82, 5.78], [1.56, 11.5, 0.55], [7.93, 3.26, 4.2], [2.93, 10.97, 8.03]], "B": [[6.37, 6.74, 7.63], [8.1, 11.13, 9.83], [3.57, 10.7, 2.65], [6.41, 9.93, 11.11]], "Ba": [[3.0, 3.28, 10.77], [1.36, 2.15, 6.88], [7.8, 6.7, 4.33], [11.5, 5.65, 9.91], [7.44, 5.59, 10.62], [11.49, 10.03, 8.65], [6.91, 10.78, 3.07], [3.53, 7.79, 2.31], [0.4, 5.57, 4.92], [9.61, 2.05, 10.15], [5.55, 4.86, 2.23], [11.1, 9.88, 3.91], [8.74, 0.59, 6.59], [5.36, 8.81, 5.52], [4.29, 1.84, 3.77], [9.51, 9.29, 0.27], [6.14, 3.55, 7.23], [4.16, 7.79, 9.83]], "N": [[3.13, 6.64, 6.98], [4.1, 10.49, 3.84], [0.32, 7.47, 7.44], [3.09, 10.86, 1.44], [9.9, 2.29, 1.54], [3.59, 0.13, 6.43], [6.06, 6.17, 6.5], [1.86, 5.82, 2.71], [9.27, 11.39, 9.17], [1.03, 3.1, 3.3], [5.49, 6.91, 0.43], [0.46, 10.14, 0.03], [11.62, 7.32, 0.34], [8.36, 4.4, 2.78], [9.51, 7.61, 8.85], [7.37, 9.84, 10.01], [7.37, 3.13, 0.35], [0.85, 4.23, 0.79], [8.18, 7.19, 1.34]], "O": [[9.28, 11.27, 2.1], [1.62, 0.22, 4.42], [4.26, 5.02, 8.99], [2.52, 9.29, 8.2], [9.65, 7.47, 6.01], [6.14, 8.2, 2.86], [7.65, 9.22, 7.09], [7.31, 0.58, 10.47], [2.13, 9.17, 5.52], [2.64, 0.78, 11.19], [5.23, 10.65, 10.92], [1.59, 0.33, 8.43], [8.42, 3.91, 8.51], [3.41, 3.52, 1.86], [4.79, 10.8, 8.39], [6.23, 11.35, 5.79], [5.47, 0.9, 1.35], [8.68, 3.69, 5.82], [8.47, 9.25, 4.36], [10.78, 0.9, 3.82], [6.03, 1.11, 7.94], [10.26, 10.31, 6.23], [6.62, 7.35, 8.73], [10.7, 6.19, 2.75], [4.61, 6.31, 4.19], [3.69, 4.23, 6.46], [9.52, 4.73, 0.45], [8.3, 1.58, 3.68], [6.21, 3.28, 4.55], [0.74, 1.07, 1.6], [6.71, 9.43, 0.69], [1.77, 4.39, 8.4], [2.52, 8.18, 11.57], [10.3, 5.34, 7.29], [10.5, 2.68, 7.5], [5.02, 1.55, 10.58]], "Si": [[5.2, 0.06, 6.96], [8.69, 3.51, 1.32], [1.0, 8.59, 0.1], [1.96, 4.19, 2.25], [3.11, 5.12, 7.82], [9.56, 1.08, 2.72], [10.36, 7.08, 7.46], [9.48, 3.92, 7.27], [6.6, 7.8, 1.32]]}}, "density": {"method": "The volume that VASP's r²SCAN+rVV10 gave after the learned potential's quench.", "known_error": "It was 4% from the measured density (root mean square) in 45 oxide glasses and dense films.", "g_per_cm3": 4.21}, "thermal_conductivity": {"method": "Calculated by the harmonic theory of Allen and Feldman, in r²SCAN+rVV10 without spin, by our plane-wave PAW DFT code. That relaxed the cell's atoms again at its volume, to 0.003 eV/Å, and found its force constants by perturbation theory, at 500 eV and Γ. They were interpolated to 4×4×4 wavevectors, with the long-ranged forces of the Born charges. A mode's diffusivity sums its couplings to the others by the heat flux, and we gave that sum's delta function a Gaussian's standard deviation of 1.2 meV, which is four spacings of the lower half of the modes. The modes have Bose–Einstein statistics, and the structure is frozen at every temperature. Anharmonicity, the long free paths of sound waves, any electrons' heat and a film's interfaces are left out.", "known_error": "It usually reads low, and it failed its check on films. For about 55 bulk oxide glasses at room temperature, it gave a median 0.8 of the measured value, and 0.65 to 1.1 for eight in ten. About a quarter of those were measured as diffusivities, which we multiplied by our own heat capacities. For 19 oxide and nitride films the median was 0.8 too, but that range was 0.5 to 1.6, and it predicted the changes between one laboratory's films no better than assuming none. In–Zn and In–Ga–Zn oxides read 0.45 to 0.75, and no oxide of Hf or Zr could be checked. Other temperatures are nearly unchecked, and the cold values can be much lower still, as Si₃N₄'s was at 100 K.", "at_300_k_w_per_m_k": 0.539, "along_x_y_and_z_at_300_k_w_per_m_k": [0.57, 0.55, 0.498], "by_temperature_w_per_m_k": {"100 K": 0.31, "150 K": 0.404, "200 K": 0.467, "250 K": 0.509, "300 K": 0.539, "400 K": 0.577, "500 K": 0.599, "600 K": 0.612}}, "dielectric_response": {"method": "Perturbation theory in r²SCAN+rVV10 by our DFT code, on a shifted 2×2×2 mesh, with the ions' part from the harmonic modes at Γ. One soft mode can dominate that part in a cell.", "known_error": "These weren't themselves checked against measurements. In 356 oxide cells both constants were a median 2% above those of a method in VASP, whose static constant erred by about 25% against measured oxides. That one was 1.6 to 1.8 times too high for five of nine films with much La or Zr, and only 0.4 to 0.6 of the four highest measured constants, those of Nb₂O₅, SrTa₂O₆, LaLuO₃ and a bismuth borate.", "electronic_dielectric_constant": 3.45, "static_dielectric_constant": 12.8, "mean_born_charges_e": {"Al": 2.52, "B": 1.64, "Ba": 2.65, "N": -2.3, "O": -2.03, "Si": 2.71}}, "notes_on_the_results": {"caution": ["In this cell, as last relaxed in r²SCAN+rVV10 by our DFT code, boron has only two neighbours within 2 Å at 2 of 4 sites. The learned potential's fast quench often leaves such atoms, which a real glass needn't have. In r²SCAN+rVV10, cells with them typically have a harmonic mode at 1,800 to 2,100 cm⁻¹, which cells without them lack."]}, "run_times": ["r²SCAN+rVV10 relaxation, perturbation theory with a field and Allen–Feldman sums in our DFT code (101 atoms): 529 s on 16 vCPUs (AMD EPYC)."]}